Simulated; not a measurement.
{"property": "XPS core-level shifts at a defect", "host": "In₀.₅Ga₀.₅As, with In and Ga in alternate (001) planes (the real alloy is mostly random)", "formula": "InGaAs2", "space_group": "P-4m2", "defect": "Te on a site of As next to a vacancy of In", "symbol": "Te_As–v_In(-2)", "charge": -2, "series": ["Core-level shifts of Te in In₀.₅Ga₀.₅As, with In and Ga in alternate (001) planes (the real alloy is mostly random)", "Core-level shifts of the host's atoms around a guest on a site of As next to a vacancy of In in In₀.₅Ga₀.₅As, with In and Ga in alternate (001) planes (the real alloy is mostly random)"], "method": "Every value is calculated by DFT, and not measured, in the plane-wave PAW program VASP 6.6.1. The cell has 216 sites, on a lattice from r²SCAN in our DFT code, with one mean-value k-point, a cutoff of 410 eV, a finer grid for the density than usual and the PAW files As_GW, Ga_GW, In and Te_GW. The In that gets a hole has In_d instead, whose d shell is in the valence, both with the hole and without, but not in the relaxation or the table of atoms. The start is the lowest state of this charge in an earlier search of many sites, shapes and spins, in r²SCAN and HSE06. Its relaxation is in the meta-GGA r²SCAN, as a closed shell. That state's bonds, charges and core levels are used to choose at most three atoms, within 5.5 Å of the defect. On that structure, r²SCAN, the screened hybrid HSE06 and the GGA PBEsol give each one's binding energy as the difference of two total energies (ΔSCF), without and with a whole core hole. Its electron leaves the cell, the valence electrons relax, and the atoms and the other core electrons are held. The hole has no spin, and there is no spin–orbit coupling. Such an energy holds a constant of the PAW file, so only its shift is given, from a reference in the same supercell. Our own code aligns each cell with the perfect one by its far atoms' core levels, and takes out the potential of a charged defect's images, as Kumagai and Oba's point charges (Phys. Rev. B 89, 195205) in the crystal's calculated static permittivity. Bader charges are from critic2, with the smooth valence density summed in the whole density's basins, so they can differ from all-electron ones. The warm-ups start from neutral atoms' density, which in a charged cell draws a harmless warning from VASP's mixer (BRMIX).", "definitions": "A positive shift is to a higher binding energy. It's that between two peaks of one sample, with one Fermi level, in the limit of few defects. A defect that moves the Fermi level also moves all the peaks together, which isn't counted. A charged defect's own potential is counted, with no screening by free carriers or by a nearby defect of the other sign. The initial-state part is from the Kohn–Sham core level in the ground state, and the screening part is the rest, which is negative where the electrons screen the hole better than at the reference. The final state is the one that an SCF with a closed shell reached, and there are no satellites, widths or intensities. Few atoms lie beside a dilute defect, so a shift doesn't show that its peak could be seen. A small v is a vacancy.", "lab_check": "This method missed its lab check, whose mark was a mean miss of 25%. On 36 shifts of a host's atom with one or two known bonds changed, r²SCAN's mean miss was 0.63 eV, or 56% of the measured shifts' mean size (59% in HSE06 and 52% in PBEsol). Of the 34 that were measured at 0.3 eV or more, it gave 33 the right sign and 1 almost no shift, but it gave the smaller shift of Si–H in silicon the wrong sign. All are lines of O, C, Si, Ge or As, so no metal's line was checked, and none was measured at a lone defect in a bulk crystal. They are of the same bond at a surface, at an interface or in a film, where its strain, screening and charge differ. Our shift was too large in 13 of the 14 where our defect was charged (mostly O–H), and too small in 15 of the 22 where it was neutral. On 6 shifts between two forms of a guest, mostly in heavily doped or implanted samples, r²SCAN's mean miss was 2.55 eV (89%), with every sign right. Most of that miss is from two shifts in SiO₂ between forms of opposite charge, which it made about 2.5 times too large.", "known_error": "In our tests in r²SCAN, a cell about twice as large moved 35 shifts at 16 charged defects by a mean 0.02 eV (1.5% of their mean size) and at most 0.08, and 12 shifts at 6 neutral ones by a mean 0.04 eV (6%) and at most 0.15, at a deep defect in silicon. A cutoff of 600 eV with harder PAW files for the light elements moved 20 shifts by a mean 0.01 eV (0.7%). Like atoms' core levels in the perfect cells differ by up to 0.04 eV, and mostly by under 0.01, so a shift of under 0.1 eV means little. Searching 61 defects again, with three times the random moves, found a lower state at 7 of their 183 stable charges (4%).", "notes": ["With one k-point, atoms that should be alike beside a deep defect in silicon can differ in their places and shifts, and the most shifted of them is the one given. This host's narrow gap probably gives it the same error.", "This PAW file for As freezes the shallow 3d shell that holds the hole, which can put its shifts off, above all beside O or F. "], "lines": [{"line": "Te 3d", "atom": "Te1", "which": "the defect's own Te", "neighbours_in_r²SCAN": "2 Ga at 2.68 Å and 1 In at 2.81 Å", "Bader_charge_in_r²SCAN_e": -0.42, "against": "the line of Te_As(+1) in the same crystal", "shift_eV": {"r²SCAN": -0.99, "HSE06": -1.01, "PBEsol": -0.91}, "agreement_between_methods": "The three methods agree on the sign. They span 0.10 eV, or 10% of their mean size.", "parts_in_r²SCAN_eV": {"initial_state": -1.01, "screening": 0.02}, "alignment_and_images_included_in_r²SCAN_eV": -0.51, "reference_sites_in_r²SCAN": [{"neighbours": "2 Ga at 2.73 Å and 2 In at 2.85 Å", "Bader_charge_e": -0.53}]}, {"line": "In 3d", "atom": "In7", "which": "the In whose bonds the defect changes most, or one of several such, which is on or near a site of its own, 2.8 Å from the nearest part of the defect", "neighbours_in_r²SCAN": "3 As at 2.62 to 2.63 Å and 1 Te at 2.81 Å", "Bader_charge_in_r²SCAN_e": 0.68, "against": "the line of In in the perfect crystal", "shift_eV": {"r²SCAN": -0.27, "HSE06": -0.26, "PBEsol": -0.26}, "agreement_between_methods": "The three methods agree on the sign. They span 0.01 eV, or 4% of their mean size.", "parts_in_r²SCAN_eV": {"initial_state": -0.25, "screening": -0.02}, "alignment_and_images_included_in_r²SCAN_eV": -0.32, "reference_sites_in_r²SCAN": [{"neighbours": "4 As at 2.63 Å", "Bader_charge_e": 0.71}]}, {"line": "As 3d", "atom": "As2", "which": "the As whose bonds the defect changes most, or one of several such, which is on or near a site of its own, 2.2 Å from the nearest part of the defect", "neighbours_in_r²SCAN": "2 Ga at 2.45 to 2.46 Å and 1 In at 2.61 Å", "Bader_charge_in_r²SCAN_e": -0.53, "against": "the line of As in the perfect crystal", "shift_eV": {"r²SCAN": -0.92, "HSE06": -0.95, "PBEsol": -0.83}, "agreement_between_methods": "The three methods agree on the sign. They span 0.12 eV, or 13% of their mean size.", "parts_in_r²SCAN_eV": {"initial_state": -0.88, "screening": -0.04}, "alignment_and_images_included_in_r²SCAN_eV": -0.32, "reference_sites_in_r²SCAN": [{"neighbours": "2 Ga at 2.48 Å and 2 In at 2.63 Å", "Bader_charge_e": -0.69}]}], "structure_in_r²SCAN": {"shape": "One Te lies 0.33 Å from a 4-fold site of As, with 2 Ga at 2.68 Å and 1 In at 2.81 Å. A 4-fold site of In is empty, 2.29 Å from the Te.", "largest_force_eV_per_Å": 0.03, "triplet_above_the_closed_shell_at_this_structure_and_k_point_eV": 1.11, "nearest_and_most_shifted_atoms": {"columns": "atom, x, y and z (Å from the defect's middle), Bader charge (e), and initial-state shift (eV; As 3d, Ga 2p, In 3d and Te 3d) from its own site in the perfect crystal, or for one of the defect's own atoms from its reference. The initial-state shifts of Ga and In are rough here, with the d shell frozen, which has moved them by up to 0.6 eV, or more than their size", "rows": ["Te1 -0.900 0.003 -0.709 -0.42 -1.01", "As2 0.906 1.724 2.125 -0.53 -0.88", "As3 0.904 -1.731 2.150 -0.53 -0.91", "As4 2.660 0.006 -0.715 -0.54 -0.92", "Ga5 -1.165 2.147 -2.290 +0.65 -0.24", "Ga6 -1.166 -2.147 -2.286 +0.65 -0.24", "In7 -3.288 0.000 0.771 +0.68 -0.23", "In8 0.922 -3.978 0.819 +0.68 -0.48", "In9 0.924 3.978 0.812 +0.68 -0.49", "In10 4.893 -0.001 0.630 +0.68 -0.53", "As11 0.930 -2.078 -3.597 -0.70 -0.37", "As12 0.931 2.085 -3.601 -0.70 -0.37", "Ga13 -1.024 2.057 3.600 +0.64 -0.54", "Ga14 2.854 2.054 3.586 +0.64 -0.57", "Ga15 2.995 -1.950 -2.155 +0.64 -0.53", "Ga16 2.853 -2.074 3.596 +0.64 -0.58", "Ga17 2.996 1.950 -2.161 +0.64 -0.54", "Ga18 -1.027 -2.078 3.611 +0.64 -0.55"]}, "references": {"Te_As(+1)": "One Te lies on a 4-fold site of As, with 2 Ga at 2.73 Å and 2 In at 2.85 Å."}, "primitive_cell_Å": ["4.1530 0.0000 0.0000", "0.0000 4.1530 0.0000", "0.0000 0.0000 5.9224"], "supercell_matrix": [[3, -3, 0], [3, 3, 0], [0, 0, 3]], "nearest_image_Å": 17.6}, "run_times": ["r²SCAN relaxation in VASP, with core levels and a triplet's single point, 2 runs (215 to 216 atoms): 1,507 to 1,802 s each on 16 vCPUs (Intel Xeon).", "r²SCAN relaxation of the perfect cell in VASP, with core levels (216 atoms): 1,506 s on 16 vCPUs (AMD EPYC).", "r²SCAN single point in VASP, and its Bader charges in critic2, 3 runs (215 to 216 atoms): 824 to 931 s each on 16 vCPUs (AMD EPYC, Intel Xeon).", "r²SCAN single points without a core hole and with each, in VASP, from a semilocal warm-up, 5 runs (215 to 216 atoms): 916 to 2,804 s each on 16 vCPUs (AMD EPYC).", "HSE06 single point without a core hole, in VASP, from a semilocal warm-up, 5 runs (215 to 216 atoms): 2,009 to 3,449 s each on 16 vCPUs (AMD EPYC, Intel Xeon).", "HSE06 single point with a core hole, in VASP, from a semilocal warm-up, 6 runs (215 to 216 atoms): 2,270 to 3,501 s each on 16 vCPUs (AMD EPYC, Intel Xeon).", "PBEsol single points without a core hole and with each, in VASP, from a semilocal warm-up, 5 runs (215 to 216 atoms): 505 to 1,661 s each on 16 vCPUs (AMD EPYC, Intel Xeon).", "PBEsol single point without a core hole, in VASP, from a semilocal warm-up (216 atoms): 262 s on 16 vCPUs (AMD EPYC)."]}